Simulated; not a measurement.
{"material": "amorphous Al₂O₃", "defect": "Ir in place of Al", "method": "These results are calculated by density functional theory, in the hybrid HSE06 unless a key names another functional. The film is modelled by 6 periodic cells, with no surface, which were chosen from 8 for a low energy and a wide gap. First the learned potential PET-MAD-S 1.6 quenched them from the melt at about 60 K/ps, with springs to keep hot anions from pairing. r²SCAN then aged each by keeping whichever of over 100 local disturbances lowered it, and r²SCAN+rVV10 relaxed it to zero stress. Plain r²SCAN then relaxed its atoms once more. Each site is a random Al atom of a cell. The film only relaxes about the defect, and isn't melted or annealed with it, so an impurity that was there during growth may be bonded otherwise. Our plane-wave PAW DFT code relaxed each charge at fixed volume and spin, first in r²SCAN (500 eV) from distorted starts and from the neighbouring charges' structures, and then in HSE06 (450 eV) from the best of those, at the k-point (¼, ¼, ¼), with Γ too for the band edges. Spin–orbit coupling and zero-point motion are left out. Charged cells have Kumagai and Oba's correction, and vertical levels that of Gake et al., both in our own code, with the film's dielectric constants from perturbation theory in r²SCAN, at Γ in one to three of its cells.", "known_error": "In our tests, mostly on vacancies, H and main-group guests in oxides and nitrides, a site's thermodynamic level in HSE06 moved by 0.05 eV in VASP at the same structures (root mean square), by 0.2 in a cell four times as large, and by 0.2 with 60% more starts, which moved a mean of six sites by 0.1. Most hardly moved, and a few by 1 eV or more. Those starts moved HSE06's vertical levels by 0.4 eV, and formation energies in both HSE06 and r²SCAN by 0.2, apart from two sites in Si₃N₄. Where we compared them, HSE06's gaps of such cells lay from about 1.5 eV under measured ones (SiO₂ and AlN) to about 1 over (Nb₂O₅), so whether a level near an edge is in a real film's gap isn't settled.", "check_against_measurements": "In HSE06, eleven vertical levels in amorphous oxides were 0.9 eV from measured absorption, photoemission and detrapping energies (root mean square), which misses our bar of 0.6, though an absorption also has the attraction that these leave out. The error in a change was 1.2 eV, against 2.1 for predicting none. HSE06's thermodynamic levels in two silicate glasses failed against redox potentials in melts: under 80% of pairs were in order, and changes were worse than predicting none. A melt compensates each charge and these cells don't, and the errors follow the defect's charge, by about 1 eV for each unit.", "definitions": "A level is the Fermi level at which two relaxed charges are equal in energy, whatever barrier lies between them. A vertical level keeps the atoms of its first charge, and has no attraction between electron and hole. Each method's edges are its own highest filled and lowest empty levels of the same cell with nothing added. They can be tail states, and they and the film's own traps can lie on the miscoordinated atoms that a fast quench leaves. U is the level at which a charge gains an electron less that at which it loses one. It is given only at sites where every carrier is on or beside the defect, and the spin on the Ir changes in both steps with no bond between anions made or broken, so its mean needn't be the difference of the mean levels. A carrier counts as spread if under about half of it lies in a sphere of 15 atoms' volume. So small a cell can't hold a shallow, hydrogen-like state. A state with no unpaired electron is spin-restricted. Each method has its own state of each charge, which is the lowest that it found, except that one with a spread carrier has to be 0.7 eV lower to count, and one with a carrier trapped elsewhere 0.5 eV. Charges that weren't tried can be lower, as the film itself can trap further carriers. A bond is any contact within 0.45 Å of the covalent radii's sum that no third atom bridges at over 80°. Formation energies have the Fermi level at the method's own valence edge, and exchange atoms with fcc Ir and fcc Al. They leave out what the glass itself gained, where undoing the defect shows a gain. If the Ir held all the change, its formal valence would be the charge plus 3. An atom's spin or share is that in its Voronoi cell.", "charges_tried": ["+2", "+1", "0", "−1", "−2"], "site": "5 of 6", "place_angstrom": [1.05, 0.19, 1.58], "bonds_of_the_Al_that_was_there_in_r2scan": "O at 1.69, O at 1.79, O at 1.80, O at 1.81 Å", "the_host_cells_atoms_by_number_of_bonds_in_r2scan": {"Al": {"4": 24, "5": 18, "6": 2}, "O": {"2": 4, "3": 58, "4": 4}}, "structure_before_relaxing_made_from_the_r2scan_host": {"lattice_angstrom": [[10.76, 0.053, -0.124], [0.053, 10.451, 0.085], [-0.123, 0.085, 10.452]], "positions_angstrom": {"Al1": [5.57, 2.21, 2.63], "Al2": [6.56, 7.58, 10.44], "Al3": [8.26, 2.24, 7.97], "Al4": [1.29, 0.27, 4.81], "Al5": [3.82, 8.8, 1.04], "Al6": [1.55, 2.89, 6.32], "Al7": [9.18, 9.46, 0.87], "Al8": [4.74, 8.93, 8.48], "Al9": [1.46, 7.59, 5.53], "Al10": [5.71, 5.03, 8.74], "Al11": [4.79, 2.95, 6.31], "Al12": [0.52, 2.79, 3.82], "Al13": [7.01, 4.79, 1.19], "Al14": [9.42, 7.19, 7.05], "Al15": [5.37, 8.27, 4.06], "Al16": [2.75, 3.85, 2.06], "Al17": [10.48, 10.25, 8.64], "Al18": [10.44, 5.08, 5.86], "Al19": [2.83, 6.94, 2.74], "Al20": [4.54, 10.47, 5.92], "Al21": [7.46, 10.22, 8.78], "Al22": [10.41, 4.63, 1.31], "Al23": [8.62, 9.51, 6.16], "Al24": [3.4, 6.16, 10.21], "Al25": [3.14, 4.82, 4.74], "Al26": [3.12, 3.59, 9.37], "Al27": [5.78, 2.25, 10.0], "Al28": [2.93, 1.21, 8.31], "Al29": [8.92, 5.18, 9.27], "Al30": [6.13, 7.31, 6.44], "Al31": [8.54, 0.95, 3.16], "Al32": [6.01, 5.14, 3.85], "Al33": [3.06, 6.56, 7.48], "Al34": [6.32, 10.14, 1.97], "Al35": [1.97, 8.87, 8.66], "Al36": [7.49, 4.44, 6.65], "Al37": [0.41, 7.01, 9.93], "Al38": [7.26, 1.35, 5.45], "Al39": [3.32, 0.72, 3.01], "Al40": [8.61, 3.69, 3.66], "Al41": [7.81, 7.52, 2.64], "Al42": [0.09, 2.44, 9.64], "Al43": [0.0, 8.19, 3.4], "O44": [5.49, 1.46, 5.67], "O45": [1.37, 1.04, 3.14], "O46": [6.76, 8.82, 3.2], "O47": [6.01, 1.39, 1.1], "O48": [0.59, 1.65, 5.54], "O49": [2.71, 6.13, 5.79], "O50": [1.42, 7.17, 3.69], "O51": [3.29, 5.27, 3.04], "O52": [8.05, 2.66, 6.27], "O53": [7.42, 4.56, 4.71], "O54": [8.45, 0.11, 4.7], "O55": [7.04, 1.45, 9.08], "O56": [8.14, 3.91, 8.41], "O57": [0.55, 8.76, 9.71], "O58": [2.18, 8.19, 7.05], "O59": [5.66, 6.67, 4.78], "O60": [8.12, 8.06, 0.96], "O61": [2.06, 6.72, 9.09], "O62": [5.58, 8.93, 0.88], "O63": [3.78, 5.03, 8.49], "O64": [10.69, 9.37, 1.88], "O65": [9.83, 6.63, 8.74], "O66": [9.94, 9.14, 7.24], "O67": [5.09, 0.41, 3.1], "O68": [5.96, 3.98, 10.24], "O69": [1.73, 2.61, 9.02], "O70": [7.2, 2.04, 3.66], "O71": [0.63, 9.15, 4.82], "O72": [3.06, 0.19, 4.79], "O73": [4.6, 7.49, 7.51], "O74": [3.69, 2.42, 2.53], "O75": [8.96, 9.92, 9.63], "O76": [0.31, 1.04, 0.32], "O77": [3.44, 9.02, 9.66], "O78": [9.87, 1.58, 8.32], "O79": [6.56, 5.89, 7.41], "O80": [1.49, 0.12, 8.21], "O81": [6.68, 6.2, 2.35], "O82": [2.82, 10.17, 1.64], "O83": [3.09, 4.43, 0.42], "O84": [3.17, 2.38, 6.88], "O85": [5.46, 9.03, 5.64], "O86": [3.96, 8.22, 3.06], "O87": [7.87, 7.94, 6.38], "O88": [8.11, 0.08, 1.75], "O89": [8.69, 4.37, 1.95], "O90": [10.12, 4.03, 10.1], "O91": [0.2, 6.18, 1.0], "O92": [7.58, 5.92, 10.23], "O93": [5.14, 6.53, 10.01], "O94": [4.21, 10.43, 7.67], "O95": [2.98, 7.2, 1.03], "O96": [8.94, 5.47, 6.64], "O97": [10.19, 4.22, 4.36], "O98": [4.72, 4.14, 5.0], "O99": [0.75, 4.2, 7.04], "O100": [7.59, 0.22, 7.0], "O101": [0.03, 6.78, 6.06], "O102": [9.26, 7.51, 3.5], "O103": [5.93, 3.94, 2.46], "O104": [5.82, 3.59, 7.51], "O105": [4.11, 2.1, 9.4], "O106": [0.99, 3.67, 2.22], "O107": [6.44, 8.82, 8.99], "O108": [2.01, 3.51, 4.68], "O109": [9.7, 2.19, 3.15], "Ir110": [1.05, 0.19, 1.58]}}, "gap_in_hse06_ev": 5.31, "gap_in_r2scan_ev": 4.22, "levels": [{"charges": "+2/+1", "above_valence_edge_in_hse06_ev": 1.12, "below_conduction_edge_in_hse06_ev": 4.19, "above_valence_edge_in_r2scan_ev": 0.41}, {"charges": "+1/0", "above_valence_edge_in_hse06_ev": 1.93, "below_conduction_edge_in_hse06_ev": 3.39, "above_valence_edge_in_r2scan_ev": 1.17}, {"charges": "0/−1", "above_valence_edge_in_hse06_ev": 3.93, "below_conduction_edge_in_hse06_ev": 1.38, "above_valence_edge_in_r2scan_ev": 2.99}, {"charges": "−1/−2", "above_valence_edge_in_hse06_ev": 3.9, "below_conduction_edge_in_hse06_ev": 1.41, "above_valence_edge_in_r2scan_ev": 3.02}, {"charges": "0/−2", "above_valence_edge_in_hse06_ev": 3.91, "below_conduction_edge_in_hse06_ev": 1.4, "above_valence_edge_in_r2scan_ev": 3.01}], "vertical_levels": [{"from_charge": "+2", "to_charge": "+1", "above_valence_edge_in_hse06_ev": 2.71, "below_conduction_edge_in_hse06_ev": 2.6}, {"from_charge": "+1", "to_charge": "+2", "above_valence_edge_in_hse06_ev": -0.26, "below_conduction_edge_in_hse06_ev": 5.58, "notes_on_hse06": ["Here it lies within the valence band."]}, {"from_charge": "+1", "to_charge": "0", "above_valence_edge_in_hse06_ev": 3.78, "below_conduction_edge_in_hse06_ev": 1.53}, {"from_charge": "0", "to_charge": "+1", "above_valence_edge_in_hse06_ev": 0.56, "below_conduction_edge_in_hse06_ev": 4.75}, {"from_charge": "0", "to_charge": "−1", "above_valence_edge_in_hse06_ev": 5.54, "below_conduction_edge_in_hse06_ev": -0.23, "notes_on_hse06": ["Here it lies within the conduction band."]}, {"from_charge": "−1", "to_charge": "0", "above_valence_edge_in_hse06_ev": 1.78, "below_conduction_edge_in_hse06_ev": 3.53}, {"from_charge": "−1", "to_charge": "−2", "above_valence_edge_in_hse06_ev": 5.91, "below_conduction_edge_in_hse06_ev": -0.59, "notes_on_hse06": ["Here it lies within the conduction band."]}, {"from_charge": "−2", "to_charge": "−1", "above_valence_edge_in_hse06_ev": 2.33, "below_conduction_edge_in_hse06_ev": 2.99}], "u_by_charge_in_hse06_ev": {"+1": 0.8, "0": 2.0, "−1": -0.03}, "states_in_hse06": [{"charge": "+2", "unpaired_electrons": 0, "carriers": "on or beside the defect", "lowest_of_the_charges_tried_at_fermi_levels": "below 1.12 eV", "formation_energy_in_r2scan_ev": 6.82, "correction_included_in_hse06_ev": 1.02, "bonds_of_the_added_Ir": "O at 1.75, O at 1.85, O at 1.90, O at 1.98, O at 2.13 Å", "other_minima": [{"uncorrected_energy_over_this_in_hse06_ev": 0.25, "unpaired_electrons": 2}], "unpaired_electrons_tried_in_either_method": [0, 2, 4], "starts": {"HSE06": 2, "r²SCAN": 20}, "largest_force_ev_per_angstrom": 0.011, "relaxed_positions_of_atoms_that_moved_over_0.15_angstrom": {"Al3": [8.1, 2.28, 8.03], "Al4": [1.27, 0.15, 4.56], "Al5": [4.08, 8.45, 0.85], "Al6": [1.56, 2.77, 6.16], "Al7": [9.07, 9.36, 0.86], "Al10": [6.09, 4.75, 8.68], "Al12": [0.41, 2.98, 3.8], "Al14": [9.54, 7.38, 7.18], "Al17": [10.52, 10.5, 8.72], "Al22": [10.37, 4.59, 1.12], "Al26": [3.29, 3.6, 9.43], "Al29": [8.82, 5.38, 9.01], "Al36": [7.6, 4.53, 6.43], "Al37": [0.49, 7.07, 10.11], "Al40": [8.55, 3.71, 3.51], "Al42": [0.15, 3.12, 8.74], "Al43": [-0.05, 8.01, 3.5], "O45": [1.45, 0.6, 2.81], "O48": [0.65, 1.64, 5.18], "O53": [7.5, 4.67, 4.63], "O56": [7.86, 3.97, 8.49], "O57": [0.71, 8.92, 9.95], "O62": [5.72, 9.13, 0.77], "O63": [3.86, 5.17, 8.67], "O64": [10.6, 9.09, 1.85], "O65": [9.83, 6.89, 8.88], "O69": [1.82, 2.73, 8.97], "O76": [0.44, 0.78, 0.08], "O78": [9.83, 1.78, 8.3], "O79": [6.46, 5.69, 7.15], "O82": [3.08, 10.02, 1.42], "O86": [4.06, 8.09, 2.84], "O89": [8.65, 4.34, 1.77], "O90": [10.13, 4.29, 9.78], "O92": [7.24, 5.98, 9.88], "O93": [4.83, 6.97, 10.56], "O95": [2.63, 7.21, 0.99], "O96": [9.04, 5.47, 6.98], "O99": [0.46, 3.82, 7.08], "O104": [5.54, 3.31, 7.78], "O105": [4.05, 1.98, 9.53], "O108": [1.89, 3.71, 4.71], "Ir110": [1.2, -0.41, 1.12]}}, {"charge": "+1", "unpaired_electrons": 1, "carriers": "on or beside the defect", "lowest_of_the_charges_tried_at_fermi_levels": "above 1.12 eV and below 1.93 eV", "formation_energy_in_r2scan_ev": 7.23, "correction_included_in_hse06_ev": 0.28, "bonds_of_the_added_Ir": "O at 1.84, O at 1.91, O at 1.97, O at 1.99, O at 2.18 Å", "atoms_with_most_spin": [{"atom": "Ir110", "spin": 0.59}, {"atom": "O76", "spin": 0.25, "from_the_added_atom_angstrom": 1.8, "bonds": "Ir at 1.84, Al at 1.92 Å"}], "other_minima": [{"uncorrected_energy_over_this_in_hse06_ev": 0.86, "unpaired_electrons": 3}], "unpaired_electrons_tried_in_either_method": [1, 3, 5], "starts": {"HSE06": 2, "r²SCAN": 18}, "largest_force_ev_per_angstrom": 0.012, "relaxed_positions_of_atoms_that_moved_over_0.15_angstrom": {"Al3": [8.14, 2.28, 8.06], "Al4": [1.3, 0.13, 4.54], "Al5": [4.09, 8.5, 0.85], "Al6": [1.56, 2.78, 6.16], "Al10": [6.04, 4.83, 8.71], "Al12": [0.4, 2.97, 3.81], "Al14": [9.53, 7.37, 7.2], "Al17": [10.48, 10.48, 8.85], "Al18": [10.33, 5.03, 5.97], "Al22": [10.38, 4.58, 1.14], "Al26": [3.3, 3.62, 9.47], "Al29": [8.82, 5.36, 9.01], "Al37": [0.51, 7.03, 10.1], "Al39": [3.37, 0.62, 2.87], "Al42": [0.16, 3.1, 8.78], "Al43": [-0.06, 8.03, 3.46], "O45": [1.5, 0.58, 2.81], "O48": [0.68, 1.63, 5.18], "O49": [2.67, 6.08, 5.94], "O56": [7.86, 3.94, 8.58], "O57": [0.73, 8.85, 9.93], "O61": [2.01, 6.56, 9.09], "O62": [5.75, 9.15, 0.77], "O63": [3.99, 5.12, 8.69], "O64": [10.52, 9.09, 1.87], "O65": [9.84, 6.86, 8.89], "O66": [10.04, 9.23, 7.34], "O69": [1.85, 2.74, 9.04], "O76": [0.09, 0.57, 0.21], "O78": [9.83, 1.77, 8.35], "O82": [3.22, 10.07, 1.4], "O86": [4.08, 8.09, 2.88], "O89": [8.66, 4.35, 1.8], "O90": [10.15, 4.28, 9.8], "O92": [7.26, 5.97, 9.97], "O93": [4.86, 6.99, 10.56], "O95": [2.67, 7.22, 0.99], "O96": [8.99, 5.42, 7.04], "O97": [10.06, 4.26, 4.43], "O99": [0.47, 3.79, 7.11], "O101": [0.03, 6.69, 6.18], "O102": [9.22, 7.35, 3.57], "O108": [1.88, 3.71, 4.7], "Ir110": [1.27, -0.48, 1.15]}}, {"charge": "0", "unpaired_electrons": 0, "carriers": "on or beside the defect", "lowest_of_the_charges_tried_at_fermi_levels": "above 1.93 eV and below 3.91 eV", "formation_energy_in_r2scan_ev": 8.4, "bonds_of_the_added_Ir": "O at 1.94, O at 1.97, O at 1.99, O at 2.00, O at 2.25 Å", "other_minima": [{"uncorrected_energy_over_this_in_hse06_ev": 0.5, "unpaired_electrons": 0}, {"uncorrected_energy_over_this_in_hse06_ev": 1.0, "unpaired_electrons": 2}], "unpaired_electrons_tried_in_either_method": [0, 2, 4], "starts": {"HSE06": 3, "r²SCAN": 25}, "largest_force_ev_per_angstrom": 0.027, "relaxed_positions_of_atoms_that_moved_over_0.15_angstrom": {"Al4": [1.31, 0.12, 4.54], "Al5": [3.93, 8.76, 0.77], "Al6": [1.55, 2.76, 6.16], "Al7": [9.17, 9.61, 0.76], "Al8": [4.68, 8.9, 8.24], "Al14": [9.53, 7.32, 7.17], "Al17": [10.42, 10.4, 8.89], "Al18": [10.31, 5.0, 5.95], "Al21": [7.33, 10.17, 8.67], "Al22": [10.42, 4.59, 1.16], "Al23": [8.76, 9.56, 6.18], "Al29": [8.84, 5.3, 9.02], "Al42": [0.09, 3.05, 8.77], "Al43": [-0.07, 8.0, 3.41], "O45": [1.5, 0.65, 2.84], "O48": [0.66, 1.59, 5.22], "O49": [2.63, 6.03, 5.89], "O56": [8.06, 3.82, 8.51], "O57": [0.72, 8.79, 9.95], "O64": [10.46, 9.12, 1.92], "O65": [9.86, 6.81, 8.84], "O66": [10.08, 9.17, 7.29], "O73": [4.59, 7.4, 7.38], "O75": [8.79, 9.76, 9.44], "O76": [-0.27, 0.32, 0.31], "O77": [3.45, 8.93, 9.48], "O82": [3.25, 10.24, 1.4], "O86": [3.88, 8.22, 3.29], "O90": [10.21, 4.27, 9.84], "O91": [0.31, 6.15, 1.11], "O96": [8.98, 5.43, 6.99], "O99": [0.45, 3.77, 7.11], "O101": [0.03, 6.65, 6.15], "O102": [9.18, 7.35, 3.56], "O107": [6.33, 8.77, 8.84], "O108": [1.91, 3.64, 4.68], "Ir110": [1.25, -0.47, 1.21]}}, {"charge": "−1", "unpaired_electrons": 1, "carriers": "on or beside the defect", "formation_energy_in_r2scan_ev": 11.39, "correction_included_in_hse06_ev": 0.07, "bonds_of_the_added_Ir": "O at 2.01, O at 2.03, O at 2.04, O at 2.20, O at 2.31 Å", "atoms_with_most_spin": [{"atom": "Ir110", "spin": 0.69}, {"atom": "O76", "spin": 0.12, "from_the_added_atom_angstrom": 2.2, "bonds": "Al at 1.77, Al at 1.91, Ir at 2.20 Å"}], "other_minima": [{"uncorrected_energy_over_this_in_hse06_ev": 0.13, "unpaired_electrons": 1}, {"uncorrected_energy_over_this_in_hse06_ev": 0.28, "unpaired_electrons": 3}], "unpaired_electrons_tried_in_either_method": [1, 3], "starts": {"HSE06": 5, "r²SCAN": 26}, "largest_force_ev_per_angstrom": 0.012, "relaxed_positions_of_atoms_that_moved_over_0.15_angstrom": {"Al4": [1.36, 0.17, 4.61], "Al5": [3.88, 8.82, 0.85], "Al7": [9.05, 9.53, 0.84], "Al8": [4.72, 8.91, 8.32], "Al14": [9.5, 7.26, 7.18], "Al17": [10.48, 10.38, 8.86], "Al29": [8.93, 5.18, 9.09], "O45": [1.55, 0.67, 2.91], "O48": [0.68, 1.62, 5.29], "O56": [8.02, 3.83, 8.51], "O57": [0.68, 8.81, 9.97], "O64": [10.35, 9.31, 1.96], "O65": [9.9, 6.71, 8.85], "O76": [0.06, 0.77, 0.06], "O77": [3.47, 8.94, 9.53], "O82": [3.36, 10.41, 1.35], "O86": [3.89, 8.27, 3.23], "O95": [3.15, 7.19, 1.04], "O96": [9.0, 5.41, 6.97], "O99": [0.72, 4.04, 7.03], "Ir110": [1.33, -0.52, 1.31]}}, {"charge": "−2", "unpaired_electrons": 2, "carriers": "on or beside the defect", "lowest_of_the_charges_tried_at_fermi_levels": "above 3.91 eV", "formation_energy_in_r2scan_ev": 14.42, "correction_included_in_hse06_ev": 0.42, "bonds_of_the_added_Ir": "O at 2.00, O at 2.08, O at 2.24, O at 2.28 Å", "atoms_with_most_spin": [{"atom": "Ir110", "spin": 1.47}, {"atom": "O45", "spin": 0.12, "from_the_added_atom_angstrom": 2.3, "bonds": "Al at 1.80, Al at 1.88, Al at 1.92, Ir at 2.28 Å"}, {"atom": "O76", "spin": 0.11, "from_the_added_atom_angstrom": 2.2, "bonds": "Al at 1.81, Al at 2.07, Al at 2.14, Ir at 2.24 Å"}], "other_minima": [{"uncorrected_energy_over_this_in_hse06_ev": 0.11, "unpaired_electrons": 0}], "unpaired_electrons_tried_in_either_method": [0, 2, 4], "starts": {"HSE06": 5, "r²SCAN": 22}, "largest_force_ev_per_angstrom": 0.017, "relaxed_positions_of_atoms_that_moved_over_0.15_angstrom": {"Al7": [9.15, 9.83, 0.75], "Al21": [7.34, 10.23, 8.68], "Al31": [8.78, 0.72, 3.03], "Al41": [7.96, 7.62, 2.57], "Al42": [-0.03, 2.24, 9.74], "Al43": [0.07, 8.36, 3.38], "O45": [1.54, 1.18, 3.25], "O47": [5.8, 1.47, 1.06], "O60": [8.19, 8.23, 0.9], "O64": [10.0, 9.83, 2.38], "O69": [1.65, 2.52, 9.24], "O74": [3.77, 2.53, 2.63], "O75": [8.79, 9.83, 9.47], "O76": [-0.17, 0.61, 0.19], "O82": [3.15, 10.3, 1.59], "O88": [7.9, 0.34, 1.55], "O90": [10.04, 3.86, 10.17], "O102": [9.42, 7.46, 3.42], "Ir110": [1.12, -0.43, 1.69]}}]}